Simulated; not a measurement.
{"formula": "Y6RuO12", "space_group": "R-3", "property": "orbital make-up of the electronic states", "method": {"name": "r²SCAN, with Löwdin's projections of the states", "program": "our DFT code", "known_error": "In our tests on 61 crystals, our DFT code and VASP agreed within 0.05 eV on a centre and 1 point on a share nine times in ten, but another choice of orbitals often changes a share by 10 to 60% of itself, and typically moves a centre by 0.1 eV, or by 0.3 for an early metal's d and 0.7 for a metal's p."}, "notes": ["Our DFT code projects the states on free atoms' orbitals, made orthogonal by Löwdin's method, and our own script averages over energy, so counts and shares are approximate.", "A shell's centre is the mean energy of the middle 80% of its filled states, over all its element's atoms, and its marks are the means around their 10% and 90% points. Its count includes its share of the bonds, so a formally empty shell has one too.", "What a shell has below the lowest energy that is counted, as in the 2s bands of N, O and F, is left out, so its count can be short.", "Energies are from the valence-band top, and states are counted down to −12 eV. A shell may have gaps between its marks, so its centre is a mean and needn't be a level. Weight in a distant band can pull a mark far out, and the centre too.", "The shares of the highest filled and the lowest empty state are means over any states that are degenerate with them. Those within 0.3 eV can differ, since a flatter band nearby can outweigh that state.", "The rest of the states lies in shells that aren't named, such as most elements' outer s, or in no orbital, as between the atoms. Most metals' empty p shells aren't projected on, so their neighbours' counts and shares take in part of that weight.", "The d shell of Y is wide enough to take in part of the neighbours' states, so its weight in the filled states can be too high.", "The remaining notes are on the crystal's structure and ground state.", "r²SCAN can choose the wrong magnetic order, or give one to a crystal that really has none."], "caution": "The crystal's structure or ground state is in some doubt; see the notes after the results.", "structure": {"cell": {"a": 9.736, "c": 9.324}, "sites": [["Y", "18f", 0.0433, 0.2555, 0.6446], ["Ru", "3a", 0, 0, 0], ["O", "18f", 0.0328, 0.2241, 0.401], ["O", "18f", 0.0406, 0.1848, 0.889]], "relaxed_in": "r²SCAN", "starting_structure": "a calculated one from the Alexandria database"}, "values": {"filled_shells": {"Y 4d": {"electrons_per_atom": 1.2, "centre_eV": -2.51, "lower_mark_eV": -4.0, "upper_mark_eV": -1.2}, "Ru 4d": {"electrons_per_atom": 5.4, "centre_eV": -4.59, "lower_mark_eV": -5.7, "upper_mark_eV": -0.5}, "O 2p": {"electrons_per_atom": 4.9, "centre_eV": -2.07, "lower_mark_eV": -4.2, "upper_mark_eV": -0.7}}, "shares_within_0.3_eV_of_the_valence_band_top_percent": {"O 2p": 62, "Ru 4d": 32, "Y 4d": 3, "the rest": 3}, "shares_within_0.3_eV_of_the_conduction_band_bottom_percent": {"O 2p": 54, "Ru 4d": 39, "Y 4d": 3, "the rest": 4}, "shares_of_the_highest_filled_state_percent": {"O 2p": 63, "Ru 4d": 32, "Y 4d": 2, "the rest": 3}, "shares_of_the_lowest_empty_state_percent": {"O 2p": 52, "Ru 4d": 40, "Y 4d": 4, "the rest": 3}, "other_spins_edge_below_the_valence_band_top_eV": 0.35, "other_spins_edge_above_the_conduction_band_bottom_eV": 0.74, "top_and_bottom_have_opposite_spins": false}, "ground_state": {"method": "r²SCAN", "program": "our DFT code", "energy_above_hull_meV_per_atom": 14, "magnetic_order": "ferromagnetic", "kind_of_order_is_decided_in_this_method": false}, "notes_on_the_results": {"notes": ["The remaining notes are on the crystal's structure and ground state.", "The magnetic order is undecided, since the lowest states are too close to rank with confidence.", "A distortion to a lower symmetry strains the crystal by up to 0.7% and shifts atoms by up to 0.04 Å, which is averaged out in the structure that is given.", "Without a U, the gap in r²SCAN of a compound with moments on an open d shell can be several times too narrow.", "The ground state leaves out spin–orbit coupling, which is strong on Ru, and can change or remove the moments, and with them the order and any gap."]}, "run_times": {"this_property": ["Our DFT code, r²SCAN single point with density of states (19 atoms, 6×6×6 k-mesh, 9×9×9 k-mesh for the density of states, spin-polarised): 2.5 min on 16 vCPUs (AMD EPYC)."]}}